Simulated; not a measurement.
{"formula": "VCrCoPt", "space_group": "Pmmm", "property": "relaxed structure and formation energy", "method": {"name": "r²SCAN", "program": "dft", "known_error": "On magnetic metals in our tests, it missed measured formation enthalpies by 0.08 eV per atom and volumes by 2% on average. Its competing phases and elements may have used any of our builds. Put on one zero, their energies agreed within 0.13 meV per atom in nine of ten, but about one magnetic run in fifty ended in another state."}, "notes": ["A learned potential took the relaxation's first steps, and DFT finished it. No distortion of lower symmetry was looked for, except any that an order of spins or orbitals brings, so the crystal may be unstable against one.", "The values with spin–orbit coupling rest on a further run, with no atom moved and the spins started along c. All the others leave it out.", "The hull is built from a list of measured and predicted phases of these elements, in the same method. Most of those were relaxed by a learned potential and then loosely by DFT, which in a few left the potential's cell as it was.", "In our tests the cohesive energies of 22 transition metals missed by 0.4 eV per atom on average, and a compound carries its elements' errors in proportion.", "The states at the Fermi level are averaged over about 0.1 eV.", "Our list of phases has no other structure of this formula, so none was compared.", "r²SCAN puts the magnetic metals Cr, Fe and Co too low in energy beside many of their compounds, so one that has been made can seem unstable, most of all where that element is among its competing phases. In our tests, the formation energies of CoSb, Co₂P, Zr₂Co, HfCo₂, FeGe, FeSi and Cr₃Si lay about 0.1 to 0.2 eV per atom above measured ones, but those of Pt's alloys with Cr or Fe (CrPt₃, FePt, FePt₃ and Fe₃Pt) lay about as far below.", "r²SCAN can give a metal moments that are too large, or that the real one lacks, and can choose the wrong order."], "structure": {"cell": {"a": 3.788, "b": 3.848, "c": 3.665}, "sites": [["V", "1a", 0, 0, 0], ["Cr", "1f", 0.5, 0.5, 0], ["Co", "1d", 0.5, 0, 0.5], ["Pt", "1g", 0, 0.5, 0.5]], "relaxed_in": "r²SCAN", "before_relaxation": {"source": "a calculated one from the Alexandria database", "space_group": "Pmmm", "cell": {"a": 3.662, "b": 3.697, "c": 3.77}, "sites": [["V", "1a", 0, 0, 0], ["Cr", "1f", 0.5, 0.5, 0], ["Co", "1d", 0.5, 0, 0.5], ["Pt", "1g", 0, 0.5, 0.5]]}}, "values": {"formation_energy_eV_per_atom": -0.225, "energy_above_hull_meV_per_atom": 115, "cohesive_energy_eV_per_atom": 4.87, "band_gap_eV": 0.0, "states_at_fermi_level_per_eV_per_atom": 0.89, "unenhanced_sommerfeld_coefficient_mJ_per_K2_per_mol_of_atoms": 2.09, "density_g_per_cm3": 11.09, "volume_Å3_per_atom": 13.36, "magnetic_order": "ferrimagnetic", "kind_of_order_is_decided_in_this_method": true, "net_moment_μB_per_formula_unit": 2.71, "formation_energy_with_spin_orbit_eV_per_atom": -0.224, "band_gap_with_spin_orbit_eV": 0.0, "states_at_fermi_level_with_spin_orbit_per_eV_per_atom": 0.88, "dimensions_of_bonding": 3, "is_polar": false, "nearest_neighbours_Å": {"Cr–Pt": 2.64, "V–Co": 2.64}, "neighbours": {"V": "4 Co at 2.64 Å, 4 Pt at 2.66 Å and 4 Cr at 2.70 Å [cuboctahedron]", "Cr": "4 Pt at 2.64 Å, 4 Co at 2.66 Å and 4 V at 2.70 Å [cuboctahedron]", "Co": "4 V at 2.64 Å, 4 Cr at 2.66 Å and 4 Pt at 2.70 Å [cuboctahedron]", "Pt": "4 Cr at 2.64 Å, 4 V at 2.66 Å and 4 Co at 2.70 Å [cuboctahedron]"}, "shortest_distances_of_other_pairs_Å": {"V–V": 3.67, "Cr–Cr": 3.67, "Co–Co": 3.67, "Pt–Pt": 3.67}, "lowest_mixture_of_other_formulas": [{"formula": "VPt", "space_group": "Pmma", "share_of_atoms": 0.5, "formation_energy_eV_per_atom": -0.678, "structure_is_from": "the Materials Project"}, {"formula": "Co", "share_of_atoms": 0.25}, {"formula": "Cr", "share_of_atoms": 0.25}], "energy_above_that_mixture_meV_per_atom": 115}, "notes_on_the_results": {"notes": ["The formation energy is relative to bcc V, antiferromagnetic bcc Cr, ferromagnetic fcc Co (lower in r²SCAN than its usual form) and fcc Pt."]}, "run_times": {"relaxation_and_ground_state": ["The learned potential PET-OMat, first guess at the structure, which DFT may not use (4 atoms): 6 s on 4 vCPUs (AMD EPYC).", "r²SCAN single point (4 atoms, 200 k-points, spin-polarised): 85 s on 4 vCPUs (Intel Xeon).", "r²SCAN relaxation (4 atoms, 686 k-points, spin-polarised, 15 steps): 1.8 min on 4 vCPUs (Intel Xeon).", "r²SCAN relaxation, 4 runs (spin-polarised): from 17 s (4 atoms, 686 k-points, 6 steps) to 73 s (8 atoms, 7×7×7 k-mesh, 11 steps) on 16 vCPUs (Intel Xeon), summing to 2.7 min.", "r²SCAN single point, 20 runs (light settings): from 8 s (4 atoms, 588 k-points) to 2.2 min (8 atoms, 320 k-points, spin-polarised) on 4 vCPUs (Intel Xeon), summing to 12 min.", "r²SCAN single point (8 atoms, 7×7×7 k-mesh, spin-polarised, light settings): 20 s on 16 vCPUs (Intel Xeon).", "r²SCAN single point with band energies (4 atoms, 4,004 k-points, bands at 615 k-points, spin-polarised): 34 s on 16 vCPUs (Intel Xeon).", "r²SCAN single point with density of states (4 atoms, 2,662 k-points, spin-polarised): 15 s on 16 vCPUs (Intel Xeon).", "r²SCAN+SOC single point with density of states (4 atoms, 2,662 k-points): 78 s on 16 vCPUs (Intel Xeon).", "Together these used 2.4 vCPU-hours."]}}